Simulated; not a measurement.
{"formula": "Cs2BaCd2O4", "space_group": "C2/m", "property": "refractive index and optical absorption", "method": {"name": "r²SCAN by independent particles, moved to HSE06's gap, without excitons, local fields, phonons or spin–orbit coupling", "program": "dft", "known_error": "In our tests on 54 crystals with direct gaps over 1.2 eV, it missed the refractive index measured below the gap by 3% on average, while Abbe numbers were about a quarter too high, and absorption near the edge was often only half the measured."}, "notes": ["The onsets share the error of HSE06's gap. In our tests on 31 oxides and halides of Zn, Cd, Ga, In, Ge, Sn or Sb, HSE06's gap was nearly always narrower than the measured one, by 0.55 eV on average.", "The remaining notes are on the crystal's structure and ground state.", "The gap of an oxide of Zn, Cd, In or tetravalent Sn in r²SCAN is often half the real one."], "values": {"refractive_index_at_long_wavelengths": 1.9, "electronic_permittivity": 3.62, "refractive_index_at_589_nm": 1.97, "refractive_index_at_589_nm_by_polarisation": {"at 20° from a": 1.9, "along b": 1.93, "at 61° from c": 2.07}, "birefringence_at_long_wavelengths": 0.142, "birefringence_at_589_nm": 0.166, "abbe_number": 16, "onset_of_direct_absorption_at_1_per_μm_eV": 3.0, "onset_above_band_gap_eV": 0.18, "onset_of_direct_absorption_at_10_per_μm_eV": 4.01, "direct_absorption_at_589_nm_per_μm": 0, "efficiency_of_an_ideal_solar_cell_0.5_μm_thick_by_direct_absorption_percent": 4.6}, "structure": {"cell": {"a": 13.685, "b": 3.98, "c": 9.909, "beta": 130.98}, "sites": [["Cs", "4i", 0.1662, 0, 0.7687], ["Ba", "2a", 0, 0, 0], ["Cd", "4i", 0.3653, 0, 0.6312], ["O", "4i", 0.2199, 0, 0.3462], ["O", "4i", 0.4428, 0, 0.125]], "relaxed_in": "r²SCAN", "starting_structure": "a guess, made by putting other elements into another crystal's structure, and relaxing or resizing it with learned potentials"}, "ground_state": {"method": "r²SCAN", "program": "dft", "energy_above_hull_meV_per_atom": 0, "magnetic_order": "none"}, "notes_on_the_results": {"notes": ["Every transition is moved up by 0.87 eV, which makes the least direct gap 2.87 eV, as in HSE06. The band gap in HSE06 is 2.81 eV, and without phonons nothing is absorbed between the two.", "The transition across r²SCAN's least direct gap, at Γ, is weak: its Kane energy 2|p|²/m is 0.55 eV, as a mean over polarisations. The first transition at that point whose mean Kane energy is 1 eV or more lies 0.97 eV higher.", "Some polarisation reaches 1 per μm at 2.89 eV, and at 3.22 eV all of them do, a spread of 0.32 eV. The first polarisation lies at 23° from a and the last at 61° from c, 87° apart.", "Up to 10 eV, the mean ε₂, smoothed by 0.1 eV, has a peak of 2.8 at 6.6 eV.", "Sunlight (AM1.5G) offers 3.0 mA/cm² above the band gap of 2.81 eV, of which a film 500 nm thick on a mirror, with no reflection at its front, absorbs 2.0 by direct transitions. With only the radiative loss of a perfect absorber with that gap, a film's efficiency would be 4.6%."]}, "run_times": {"this_property": ["HSE06 single point with band energies (9 atoms, 60 k-points, bands at 4 k-points): 15 s on 16 vCPUs (AMD EPYC).", "r²SCAN single point with independent-particle optics (9 atoms, 81 k-points, 90 bands, k·p interpolation between the k-points): 61 s on 4 vCPUs (Intel Xeon).", "r²SCAN single point with independent-particle optics (9 atoms, 81 k-points, 1 k-point for the optics, 21 empty bands): 21 s on 4 vCPUs (Intel Xeon).", "Together these used 9.5 vCPU-minutes."]}}